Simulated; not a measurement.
{"formula": "KFePO4", "space_group": "P2_1/c", "property": "band gap", "method": {"name": "HSE06, without phonons or spin–orbit coupling", "program": "dft", "known_error": "In our tests on 44 magnetic insulators of 3d metals, HSE06 missed the measured gap, mostly an edge of absorption, by 0.7 eV on average, and was usually too wide."}, "notes": ["Excitations within a partly filled d shell can absorb light far below this gap.", "The remaining notes are on the crystal's structure and ground state.", "r²SCAN+U can choose the wrong magnetic order, or give one to a crystal that really has none."], "caution": "The crystal's structure or ground state is in some doubt; see the notes after the results.", "values": {"band_gap_eV": 3.75, "gap_type": "direct", "valence_top_at": "Γ", "conduction_bottom_at": "Γ", "least_direct_gap_eV": 3.75, "sizes_of_the_largest_moments_within_atomic_spheres_μB": {"Fe": 3.39}}, "structure": {"cell": {"a": 9.632, "b": 8.683, "c": 11.035, "beta": 116.62}, "sites": [["K", "4e", 0.0323, 0.0041, 0.3422], ["K", "4e", 0.437, 0.5262, 0.1735], ["Fe", "4e", 0.1498, 0.6278, 0.5594], ["Fe", "4e", 0.3486, 0.1526, 0.9563], ["P", "4e", 0.1946, 0.191, 0.1491], ["P", "4e", 0.3017, 0.7179, 0.371], ["O", "4e", 0.0391, 0.1073, 0.1171], ["O", "4e", 0.1699, 0.1566, 0.5768], ["O", "4e", 0.185, 0.7082, 0.7371], ["O", "4e", 0.2631, 0.7286, 0.9854], ["O", "4e", 0.2827, 0.0742, 0.0982], ["O", "4e", 0.2867, 0.5413, 0.3524], ["O", "4e", 0.29, 0.2014, 0.3041], ["O", "4e", 0.4689, 0.7336, 0.9029]], "relaxed_in": "r²SCAN+U (U = 2.5 eV on Fe)", "starting_structure": "a calculated one from the Materials Project"}, "ground_state": {"method": "r²SCAN+U", "program": "dft", "energy_above_hull_meV_per_atom": 0, "band_gap_eV": 3.07, "magnetic_order": "ferrimagnetic"}, "notes_on_the_results": {"notes": ["Both edges belong to the spin of the negative moments.", "The remaining notes are on the crystal's structure and ground state.", "The lowest calculated mixture of competing phases rests on the fitted energy of Fe, with which that metal's compounds are usually off by 0.1 eV for each of its atoms, and seldom by over 0.3. Alloys and other metal-rich compounds of Fe are left out in r²SCAN+U, and one of them might lower the mixture.", "Its opposed Fe moments are equal, as in an antiferromagnet, and it counts as ferrimagnetic only because no symmetry relates their sites."]}, "run_times": {"this_property": ["HSE06 single point with band energies (56 atoms, 8 k-points, bands at 4 k-points, spin-polarised): 6.9 min on 32 vCPUs (AMD EPYC)."]}}